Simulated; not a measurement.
{"material": "amorphous Zr₄₇Mg₃₀Ti₂₃ oxide", "family": "amorphous high-κ oxides", "design": {"base": "Zr", "second": "Mg", "second_percent": 30, "third": "Ti", "third_percent": 23, "fourth": null, "fourth_percent": 0, "nitrogen": 0}, "nominal_atomic_percent": {"Mg": 11.11, "O": 62.96, "Ti": 8.52, "Zr": 17.41}, "method": "One cell of this glass, which learned potentials quenched from the melt and DFT then relaxed. One cell's values scatter about the glass's. Springs kept the hot anions from pairing. So fast a quench leaves more disorder than a real glass has, and the composition may really crystallise or unmix. VASP then calculated the cells in r²SCAN+rVV10 at one k-point, without spin. A cell counts as relaxed if no force is over 0.15 eV/Å. A learned potential proposes how the ions follow a strain or a field, and directions in which it slides are pinned. That can leave one cell's modulus a fifth too high. The moduli are Voigt's averages, an upper bound. Neighbours are counted within 1.32 times the cation's usual distance to its three nearest anions, and their means are over the cations. The mean bond length averages each kind of bond's median. The formation energy is from the elements' crystals and molecules, whose runs had their own cutoff and k-meshes, with no correction. The electrons' responses are plain r²SCAN's. The spectrum is of independent electrons on a finer mesh, with the empty bands raised by HSE06's shift. Tauc's line is fitted where α is 30,000 to 200,000 per cm, and no gap is given where it ends well below the cells' lowest transitions. The index is at 633 nm, from ε∞ in a finite field, with that spectrum's dispersion.", "check_against_measurements": {"summary": "Against measurements on dense films and bulk glasses of oxides and oxynitrides, this method's mean error, and its root-mean-square error in a change, were: density 1% low and 5% (45 cases); Young's modulus 18% low and 21% (29 cases); index 1% high and 3% (34 cases); dielectric constant κ 3% low and 37% (76 cases); Tauc gap 13% low and 23% (31 cases, and 1 with no value). Over amorphous materials of all sorts, they were 1% high and 2% for 50 bond lengths, and 1% high and 13% for 53 coordination numbers. No formation energy or thermal conductivity was compared.", "properties": {"density": {"bar": "met", "least_change_taken_as_resolved": "12%"}, "Young's modulus": {"bar": "missed, with an error in a change of 21% (23% among films), against a bar of 11% and 64% for predicting no change", "least_change_taken_as_resolved": "26%"}, "refractive index": {"bar": "missed, with an error in a change of 4.1% among films, against a bar of 3.5% and 19% for predicting no change", "least_change_taken_as_resolved": "7%"}, "dielectric constant κ": {"bar": "missed, with an error in a change of 37% (45% among films), against a bar of 15% and 90% for predicting no change", "least_change_taken_as_resolved": "57%"}, "Tauc gap": {"bar": "missed, with an error in a change of 23%, against a bar of 9% and 39% for predicting no change", "least_change_taken_as_resolved": "26%"}, "mean bond length": {"bar": "missed, with an error in a change of 2.7% among films, against a bar of 2% and 22% for predicting no change", "least_change_taken_as_resolved": "4%"}, "mean coordination number": {"bar": "missed, with an error in a change of 13% (15% among films), against a bar of 10% and 69% for predicting no change", "least_change_taken_as_resolved": "17%"}}}, "known_limit": "In the comparison with measurements, five of nine films with much La or Zr had a calculated κ of 1.6 to 1.8 times the measured one, though two of LaLuO₃ had a third too little. So a rise in κ that comes from adding either may not be real.", "atoms_in_the_cell": {"Mg": 11, "O": 63, "Ti": 9, "Zr": 17}, "density_g_per_cm3": 4.427, "youngs_modulus_gpa": 135.797, "mean_coordination": 5.838, "mean_bond_length_angstrom": 2.059, "formation_energy_ev_per_atom": -3.416, "static_dielectric_constant": 22.027, "refractive_index": 2.097, "tauc_gap_ev": 4.268, "bulk_modulus_gpa": 125.842, "shear_modulus_gpa": 51.432, "electronic_dielectric_constant": 4.23, "hse06_gap_between_levels_at_gamma_ev": 4.294, "failures": [], "structure_from_the_learned_potential": {"cubic_cell_side_angstrom": 10.694, "positions_angstrom": {"Mg": [[3.084, 0.464, 9.845], [2.19, 9.088, 3.904], [0.103, 5.841, 8.317], [8.285, 2.295, 10.264], [10.238, 0.303, 3.992], [2.938, 3.506, 1.064], [3.265, 1.608, 3.883], [8.756, 2.664, 2.957], [5.53, 5.13, 1.185], [8.376, 5.606, 3.239], [10.15, 7.958, 2.604]], "O": [[4.627, 1.58, 9.275], [2.171, 2.05, 0.014], [4.62, 6.261, 2.685], [4.797, 9.415, 7.772], [9.209, 4.741, 7.547], [5.856, 7.846, 6.077], [8.992, 9.507, 3.313], [7.171, 2.236, 4.163], [7.255, 6.289, 7.764], [1.098, 4.54, 9.557], [9.533, 9.064, 0.594], [9.69, 6.786, 4.336], [0.855, 7.086, 0.859], [3.484, 7.813, 5.011], [6.83, 8.73, 1.27], [6.948, 8.593, 9.139], [1.634, 7.159, 8.983], [4.586, 10.032, 10.574], [6.878, 3.477, 9.068], [1.131, 10.398, 2.997], [10.551, 0.081, 5.928], [6.921, 5.871, 10.506], [7.581, 0.399, 10.235], [9.774, 1.073, 2.226], [10.252, 1.586, 10.383], [4.215, 0.693, 2.403], [4.865, 3.281, 1.07], [1.106, 8.632, 5.683], [3.861, 3.947, 7.83], [4.728, 2.968, 3.893], [2.384, 2.827, 5.377], [9.808, 4.26, 2.531], [6.656, 0.054, 2.647], [3.503, 5.544, 0.297], [2.384, 5.218, 4.239], [6.394, 1.103, 7.719], [0.078, 4.713, 5.338], [3.033, 0.124, 5.263], [1.892, 2.315, 2.617], [10.31, 7.009, 6.851], [8.057, 4.549, 5.173], [4.581, 6.701, 8.551], [5.824, 2.983, 6.292], [8.478, 8.628, 6.044], [9.544, 6.593, 9.725], [7.083, 6.926, 4.192], [6.334, 10.503, 5.427], [8.562, 1.963, 6.515], [6.718, 4.445, 2.827], [10.273, 2.379, 4.501], [1.463, 4.744, 1.767], [1.243, 7.415, 3.341], [3.248, 8.509, 2.072], [0.299, 2.708, 7.255], [7.634, 2.118, 1.406], [9.156, 4.092, 10.241], [10.438, 9.321, 8.385], [4.918, 5.265, 5.337], [2.178, 5.578, 6.837], [1.988, 1.016, 8.225], [8.973, 6.592, 1.635], [5.335, 8.816, 3.792], [1.596, 10.092, 0.034]], "Ti": [[5.037, 6.92, 4.332], [6.186, 3.964, 4.53], [7.933, 5.006, 9.128], [9.606, 3.44, 6.124], [5.384, 2.762, 8.193], [5.909, 7.623, 7.901], [3.264, 4.439, 5.948], [10.259, 9.025, 6.654], [6.948, 1.524, 5.965]], "Zr": [[4.53, 9.494, 5.812], [1.014, 6.636, 5.228], [0.818, 2.517, 9.246], [10.375, 5.323, 0.74], [4.925, 9.584, 1.83], [1.439, 1.215, 6.373], [2.611, 6.58, 2.046], [5.806, 2.085, 2.33], [7.98, 7.634, 0.068], [0.541, 8.539, 10.073], [0.947, 0.86, 1.376], [8.523, 6.394, 6.048], [7.348, 9.002, 4.337], [8.232, 10.627, 1.429], [5.988, 10.482, 9.206], [0.892, 3.807, 3.622], [2.973, 5.681, 9.035]]}}, "structure_relaxed_by_dft": {"cubic_cell_side_angstrom": 10.69, "positions_angstrom": {"Mg": [[3.079, 0.471, 9.839], [2.188, 9.073, 3.9], [0.097, 5.845, 8.32], [8.274, 2.296, 10.263], [10.229, 0.296, 3.996], [2.939, 3.5, 1.063], [3.267, 1.605, 3.881], [8.766, 2.661, 2.962], [5.531, 5.131, 1.182], [8.37, 5.603, 3.233], [10.154, 7.949, 2.62]], "O": [[4.619, 1.575, 9.254], [2.161, 2.05, 0.019], [4.61, 6.26, 2.683], [4.805, 9.412, 7.771], [9.212, 4.74, 7.544], [5.853, 7.839, 6.072], [8.991, 9.499, 3.303], [7.171, 2.234, 4.154], [7.268, 6.292, 7.766], [1.097, 4.545, 9.556], [9.526, 9.066, 0.584], [9.681, 6.79, 4.332], [0.848, 7.086, 0.852], [3.473, 7.802, 5.023], [6.822, 8.694, 1.311], [6.936, 8.588, 9.154], [1.628, 7.157, 8.971], [4.587, 10.037, 10.574], [6.88, 3.483, 9.06], [1.116, 10.366, 2.992], [10.544, 0.082, 5.925], [6.923, 5.864, 10.506], [7.571, 0.395, 10.238], [9.773, 1.077, 2.235], [10.234, 1.574, 10.392], [4.212, 0.7, 2.398], [4.863, 3.284, 1.074], [1.092, 8.635, 5.66], [3.868, 3.949, 7.822], [4.724, 2.973, 3.901], [2.384, 2.817, 5.377], [9.807, 4.26, 2.536], [6.654, 0.053, 2.647], [3.501, 5.539, 0.285], [2.401, 5.194, 4.258], [6.396, 1.116, 7.71], [0.072, 4.721, 5.339], [3.02, 0.115, 5.257], [1.888, 2.304, 2.624], [10.308, 7.011, 6.853], [8.053, 4.551, 5.162], [4.586, 6.704, 8.558], [5.833, 2.993, 6.287], [8.473, 8.632, 6.031], [9.532, 6.589, 9.716], [7.064, 6.927, 4.176], [6.335, 10.498, 5.421], [8.562, 1.965, 6.501], [6.712, 4.45, 2.823], [10.274, 2.377, 4.503], [1.471, 4.739, 1.774], [1.252, 7.387, 3.34], [3.244, 8.516, 2.07], [0.299, 2.711, 7.253], [7.636, 2.124, 1.411], [9.169, 4.082, 10.232], [10.411, 9.325, 8.383], [4.921, 5.261, 5.334], [2.184, 5.577, 6.834], [1.972, 1.012, 8.231], [8.974, 6.59, 1.636], [5.309, 8.821, 3.804], [1.598, 10.082, 0.032]], "Ti": [[5.033, 6.917, 4.333], [6.188, 3.968, 4.524], [7.937, 5.012, 9.126], [9.614, 3.448, 6.132], [5.391, 2.769, 8.181], [5.917, 7.622, 7.902], [3.263, 4.434, 5.917], [10.241, 9.025, 6.649], [6.949, 1.524, 5.958]], "Zr": [[4.524, 9.485, 5.81], [1.027, 6.639, 5.241], [0.8, 2.519, 9.252], [10.375, 5.313, 0.745], [4.926, 9.584, 1.827], [1.442, 1.208, 6.372], [2.615, 6.585, 2.016], [5.808, 2.089, 2.332], [7.976, 7.635, 0.079], [0.535, 8.538, 10.058], [0.949, 0.846, 1.378], [8.529, 6.396, 6.038], [7.335, 8.998, 4.316], [8.242, 10.629, 1.432], [5.981, 10.488, 9.194], [0.899, 3.801, 3.624], [2.973, 5.671, 9.007]]}}, "run_times": ["melt and quench on the learned potential PET-MAD-S 1.6 (with VASP's single points, to correct its pressure), 6 runs (97 to 100 atoms): 5,232 to 6,647 s each on 4 vCPUs (AMD EPYC).", "r²SCAN+rVV10 relaxation in VASP, 6 runs (97 to 100 atoms): 286 to 2,197 s each on 16 vCPUs (AMD EPYC, Intel Xeon).", "r²SCAN response to a field in VASP, 4 runs (97 to 100 atoms): 1,408 to 1,925 s each on 16 vCPUs (AMD EPYC).", "r²SCAN+rVV10 force constants in VASP, 4 runs (97 to 100 atoms): 672 to 943 s each on 16 vCPUs (AMD EPYC).", "r²SCAN+rVV10 elastic constants in VASP, 6 runs (97 to 100 atoms): 944 to 1,512 s each on 16 vCPUs (AMD EPYC, Intel Xeon).", "HSE06 levels in VASP, 4 runs (97 to 100 atoms): 258 to 311 s each on 16 vCPUs (AMD EPYC).", "r²SCAN optical spectrum in VASP, 4 runs (97 to 100 atoms): 739 to 1,070 s each on 16 vCPUs (AMD EPYC, Intel Xeon)."]}